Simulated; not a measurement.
{"formula": "K2MgB4N4H20", "space_group": "I4_1/a", "property": "relaxed structure and formation energy", "method": {"name": "r²SCAN", "program": "dft", "known_error": "On compounds other than oxides and halides in our tests, it missed measured formation enthalpies by 0.06 eV per atom and volumes by 1.6% on average. Its competing phases and elements may have used one too. Put on one zero, their energies agreed within 0.13 meV per atom in nine of ten, but about one magnetic run in fifty ended in another state."}, "notes": ["The hull is built from a list of measured and predicted phases of these elements, in the same method. Most of those were relaxed by a learned potential and then loosely by DFT, which in a few left the potential's cell as it was.", "The formation energy leaves out zero-point energy, which matters with so much hydrogen, and in our tests those of compounds rich in N–H bonds lay 0.06 to 0.19 eV per atom below their measured enthalpies.", "A label such as H1 counts that element's sites, in the structure's order.", "The formation energy is relative to bcc K, hcp Mg, α-rhombohedral B, N₂ molecules and H₂ molecules.", "Our list of phases has no other structure of this formula, so none was compared.", "The gap in r²SCAN is typically 20 to 30% too narrow, by our tests."], "values": {"formation_energy_eV_per_atom": -0.453, "energy_above_hull_meV_per_atom": 34, "cohesive_energy_eV_per_atom": 3.49, "band_gap_eV": 5.38, "gap_is_direct": false, "least_direct_gap_eV": 5.45, "density_g_per_cm3": 1.21, "volume_Å3_per_atom": 9.83, "magnetic_order": "none", "dimensions_of_bonding": 3, "is_polar": false, "nearest_neighbours_Å": {"N–H": 1.02, "B–H": 1.23, "Mg–N": 2.08, "K–H": 2.55}, "neighbours": {"K": "12 H (4 at 2.55 to 2.58 and 8 at 2.90 to 3.08 Å)", "Mg": "4 N at 2.08 Å [MgN₄ tetrahedron, angles 103 to 113°]", "B": "3 H at 1.23 Å and 1 N at 1.57 Å", "N": "2 H at 1.02 Å (104° apart), 1 B at 1.57 Å and 1 Mg at 2.08 Å", "H1 and H4": "1 B at 1.23 Å and 2 K at 2.90 to 3.08 Å", "H2": "1 B at 1.23 Å and 2 K at 2.55 and 2.58 Å", "H3": "1 N at 1.02 Å, facing 1 N at 3.06 Å (N–H···N 120°, beyond van der Waals contact)", "H5": "1 N at 1.02 Å"}, "shortest_distances_of_other_pairs_Å": {"K–B": 3.16}, "lowest_mixture_of_other_formulas": [{"formula": "KBH4", "space_group": "P4_2/nmc", "share_of_atoms": 0.387, "formation_energy_eV_per_atom": -0.455, "structure_is_from": "the Materials Project"}, {"formula": "H2", "share_of_atoms": 0.258}, {"formula": "Mg(NH2)2", "space_group": "I4_1/acd", "share_of_atoms": 0.226, "formation_energy_eV_per_atom": -0.589}, {"formula": "BN", "space_group": "P6_3/mmc", "share_of_atoms": 0.129, "formation_energy_eV_per_atom": -1.379, "structure_is_from": "the Materials Project"}], "energy_above_that_mixture_meV_per_atom": 34}, "measured": ["Measured at 298 K: a = 9.597 Å and c = 13.581 Å (Chua et al., Chemistry of Materials, 2012; COD 4001684). The relaxed volume is 2.6% smaller. In the measured cell, the relaxed fractional coordinates put every atom but H within 0.21 Å of its measured place, and every H within 0.61 Å. A measured place of H is often rough, above all where it was found with X-rays, which hardly see H and put it too near the atom that it is bonded to. One Mg atom's 4 nearest N in the measured crystal lie at a mean of 2.21 Å, and in the relaxed one the same atoms lie at a mean of 2.08 Å. Either the calculation or the measurement may be at fault, since published coordinates are often much less sure than the cell.", "Measured: volume 10.09 Å³/atom (298 K, diffraction)."], "structure": {"origin_choice": 2, "cell": {"a": 9.523, "c": 13.433}, "sites": [["K", "8c", 0, 0, 0], ["Mg", "4b", 0, 0.25, 0.625], ["B", "16f", 0.0217, -0.0092, 0.7545], ["N", "16f", 0.1114, 0.1211, 0.7217], ["H", "16f", -0.0072, 0.0906, 0.316], ["H", "16f", 0.076, 0.4257, 0.1765], ["H", "16f", 0.0717, 0.3872, 0.4669], ["H", "16f", 0.095, 0.4704, 0.7822], ["H", "16f", 0.1596, 0.4557, 0.5564]], "relaxed_in": "r²SCAN", "before_relaxation": {"source": "a measured one from the Crystallography Open Database", "space_group": "I4_1/a", "origin_choice": 2, "cell": {"a": 9.597, "c": 13.581}, "sites": [["K", "8c", 0, 0, 0], ["Mg", "4b", 0, 0.25, 0.625], ["B", "16f", 0.0047, 0.0045, 0.754], ["N", "16f", 0.1199, 0.1105, 0.7226], ["H", "16f", 0.046, 0.057, 0.318], ["H", "16f", 0.048, 0.4205, 0.1841], ["H", "16f", 0.0901, 0.41, 0.4664], ["H", "16f", 0.102, 0.436, 0.784], ["H", "16f", 0.192, 0.4568, 0.5517]]}}, "notes_on_the_results": {"notes": ["DFT reaches this structure both by itself and after a learned potential has taken the relaxation's first steps. No distortion of lower symmetry was looked for, except any that an order of spins or orbitals brings, so the crystal may be unstable against one.", "The relaxed crystal is itself among the listed phases, and the Materials Project or the COD lists a sample in its space group.", "No moments survive from a start with parallel spins.", "The band gap is indirect, from the zone-boundary point k = (0, 0, 1) to Γ. The least direct gap lies at Γ. Here k is in the reciprocal axes of the conventional cell."]}, "run_times": {"relaxation_and_ground_state": ["The learned potential PET-MAD, first guess at the structure, which DFT may not use (62 atoms): 14 s on 4 vCPUs (Intel Xeon).", "r²SCAN single point, 3 runs (62 atoms): from 8 s (4×4×4 k-mesh) to 10 s (16 k-points, spin-polarised) on 16 vCPUs (AMD EPYC), summing to 27 s.", "r²SCAN relaxation, 2 runs (62 atoms): 13 s (16 k-points, 7 steps) and 17 s (2×2×2 k-mesh, 8 steps) on 16 vCPUs (AMD EPYC).", "r²SCAN single point with band energies, 2 runs (62 atoms, 16 k-points): 7 s (bands at 6 k-points) and 10 s (bands at 34 k-points) on 16 vCPUs (AMD EPYC).", "Together these used 21 vCPU-minutes."]}}